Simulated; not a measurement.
{"formula": "KLi3Fe(C2O4)3", "space_group": "C2/c", "property": "refractive index and optical absorption", "method": {"name": "r²SCAN+U by independent particles, moved to HSE06's gap, without excitons, local fields, phonons or spin–orbit coupling", "program": "dft", "known_error": "We have no test on magnets, and in our tests on 54 other crystals with direct gaps over 1.2 eV, it missed the refractive index measured below the gap by 3% on average."}, "notes": ["In a magnet one shift for all transitions is crude, and those within an ion's own shell, which colour many such crystals, are missing.", "The onsets share the error of HSE06's gap. In our tests on 44 magnetic insulators of 3d metals, HSE06 missed the measured gap, mostly an edge of absorption, by 0.7 eV on average, and was usually too wide.", "The remaining notes are on the crystal's structure and ground state.", "The crystal's structure is within 0.1 Å of space group R-3c.", "In our tests on oxides, the gap in r²SCAN with a U missed measured ones by 0.5 eV on average, and was about as often too wide as too narrow.", "r²SCAN+U can choose the wrong magnetic order, or give one to a crystal that really has none.", "With a U, an order of the d orbitals can distort a crystal far more than it really does."], "caution": "Some of these results are doubtful; see the notes after them.", "values": {"refractive_index_at_long_wavelengths": 1.6, "electronic_permittivity": 2.54, "refractive_index_at_589_nm": 1.62, "refractive_index_at_589_nm_by_polarisation": {"at 33° from a": 1.52, "along b": 1.66, "at 38° from c": 1.66}, "birefringence_at_long_wavelengths": 0.124, "birefringence_at_589_nm": 0.14, "abbe_number": 32, "onset_of_direct_absorption_at_1_per_μm_eV": 4.19, "onset_above_band_gap_eV": 1.42, "onset_of_direct_absorption_at_10_per_μm_eV": 5.71, "direct_absorption_at_589_nm_per_μm": 0, "efficiency_of_an_ideal_solar_cell_0.5_μm_thick_by_direct_absorption_percent": 1.7}, "structure": {"cell": {"a": 11.989, "b": 11.358, "c": 8.3, "beta": 94.59}, "sites": [["K", "4c", 0.25, 0.25, 0], ["Li", "4e", 0, 0.7216, 0.25], ["Li", "8f", 0.2342, 0.0144, 0.719], ["Fe", "4e", 0, 0.2506, 0.25], ["C", "8f", 0.0645, 0.4951, 0.2568], ["C", "8f", 0.0918, 0.1628, 0.5577], ["C", "8f", 0.1501, 0.0927, 0.4292], ["O", "8f", 0.0129, 0.2307, 0.5074], ["O", "8f", 0.1118, 0.3958, 0.2484], ["O", "8f", 0.1142, 0.4091, 0.7749], ["O", "8f", 0.1253, 0.1486, 0.7024], ["O", "8f", 0.1295, 0.1234, 0.283], ["O", "8f", 0.2137, 0.0107, 0.4755]], "relaxed_in": "r²SCAN+U (U = 2.5 eV on Fe)", "starting_structure": "a calculated one from the Materials Cloud three-dimensional crystals database, as copied in the data set Massive Atomic Diversity"}, "ground_state": {"method": "r²SCAN+U", "program": "dft", "energy_above_hull_meV_per_atom": 61, "magnetic_order": "ferromagnetic", "kind_of_order_is_decided_in_this_method": false}, "notes_on_the_results": {"notes": ["Every transition is moved up by 0.63 eV, which makes the least direct gap 2.77 eV, as in HSE06. That is also its band gap.", "The transition across r²SCAN+U's least direct gap, at Γ, is forbidden or nearly so: its Kane energy 2|p|²/m is under 0.01 eV. No transition at that point up to 3.0 eV higher has a mean Kane energy of 1 eV.", "Direct absorption that is under 1 per μm, but can still matter in a thick piece, begins at the least direct gap of 2.77 eV.", "Some polarisation reaches 1 per μm at 2.85 eV, but from 3.21 to 4.05 eV none does, and only at 4.98 eV do they all. The first polarisation lies at 35° from c and the last at 28° from a, 87° apart. In between, the strongest absorption falls back to 0.00 per μm, at 3.37 eV.", "Up to 10 eV, the mean ε₂, smoothed, has peaks of 3.5 at 6.4 eV, 0.51 at 7.8 eV, 3.0 at 9.0 eV and 3.1 at 9.8 eV.", "Sunlight (AM1.5G) offers 3.3 mA/cm² above the band gap of 2.77 eV, of which a film 500 nm thick on a mirror, with no reflection at its front, absorbs 0.7. With only the radiative loss of a perfect absorber with that gap, a film's efficiency would be 1.7%.", "A weaker band lies below the main absorption, and the onset at 1 per μm may be either's.", "The remaining notes are on the crystal's structure and ground state.", "The crystal's relaxation began in space group R-3c with 46 atoms in the primitive cell, and didn't keep that symmetry.", "The magnetic order is undecided, since the lowest states are too close to rank with confidence. The spins lie 7.0 Å or more apart and hardly couple, so they would be paramagnetic at all but the lowest temperatures."]}, "run_times": {"this_property": ["HSE06 single point with band energies (46 atoms, 18 k-points, bands at 4 k-points, spin-polarised): 1.9 min on 32 vCPUs (AMD EPYC).", "r²SCAN+U single point with independent-particle optics, 2 runs (46 atoms, 96 k-points, spin-polarised): 2.8 min (1 k-point for the optics, 73 empty bands) and 51 min (136 empty bands) on 16 vCPUs (AMD EPYC).", "Together these used 15 vCPU-hours."]}}